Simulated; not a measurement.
{"series": "Si adatoms on θ-TaN(0001), with different endings", "what_changes": "the surface's ending", "about": "These values are gathered from the members' own records, and the series may have further members that aren't given here. A pair of members is compared in the methods that have both. The methods disagree on it if two put it in opposite orders, each by more than any stated margin, and it's otherwise too close to tell if one is within that margin. Signs are counted likewise. A percentage is null where the mean size is within the margin. Agreement between methods doesn't show that they're right.", "quantities": [{"quantity": "barrier for hopping, in the easiest direction, in eV", "methods_and_checks": ["Plane-wave PAW in the DFT code. Sites and paths were searched on a learned potential that was corrected to each member's first method, and were converged in every semilocal one, while any hybrid's values are single points. A barrier for hopping is the highest saddle on the lowest route that was found from the adatom's lowest site to a copy of it, less that site's energy. On flat faces, mostly of metals, r²SCAN+rVV10's barriers have a median error of 26% against 87 measurements, which misses our mark of 20%. Only 9 of them weren't on metals."], "members": [{"member": "bare θ-TaN(0001), ending in Ta", "note": "Its own record lists a doubt.", "rev-vdW-DF2": 0.421, "r²SCAN+rVV10": 0.316, "RPBE": 0.388}, {"member": "θ-TaN(0001), with a full layer of NH in the places of the next N", "note": "Its own record lists a doubt. The search's lowest site opens no bond of the surface's caps. A separate start, with the atom inside one of the surface's bonds to H, ended with one N–H bond open, 1.11 eV higher in rev-vdW-DF2. That is only a local minimum, and other such structures, which can be far lower, weren't sought.", "rev-vdW-DF2": 0.681, "r²SCAN+rVV10": 0.744, "RPBE": 0.668}], "agreement": {"margin": 0.02, "all methods": {"on_each_member's_sign": {"agree": 2, "disagree": 0}, "on_each_pair's_order": {"agree": 1, "disagree": 0}}, "r²SCAN+rVV10 against rev-vdW-DF2": {"on_each_member's_sign": {"agree": 2, "disagree": 0}, "on_each_pair's_order": {"agree": 1, "disagree": 0}, "mean_difference": -0.021, "mean_absolute_difference_as_percent_of_the_mean_size": 15.2, "mean_absolute_difference_in_changes_between_members_as_percent_of_their_mean_size": 64.6}, "RPBE against rev-vdW-DF2": {"on_each_member's_sign": {"agree": 2, "disagree": 0}, "on_each_pair's_order": {"agree": 1, "disagree": 0}, "mean_difference": -0.023, "mean_absolute_difference_as_percent_of_the_mean_size": 4.2, "mean_absolute_difference_in_changes_between_members_as_percent_of_their_mean_size": 7.7}}}, {"quantity": "adsorption energy, in eV", "methods_and_checks": ["Plane-wave PAW in the DFT code. Sites and paths were searched on a learned potential that was corrected to each member's first method, and were converged in every semilocal one, while any hybrid's values are single points. An adsorption energy is from the clean slab and the free atom, and is negative where the atom binds. Against 26 measured adsorption energies of metal atoms, nearly all on metals, r²SCAN+rVV10's median error is 26% (0.53 eV; always guessing the measured median gives 15%), and it binds too strongly in 21. That misses our mark of 10%."], "members": [{"member": "bare θ-TaN(0001), ending in Ta", "note": "Its own record lists a doubt.", "rev-vdW-DF2": -5.42, "r²SCAN+rVV10": -5.656, "RPBE": -5.022}, {"member": "θ-TaN(0001), with a full layer of NH in the places of the next N", "note": "Its own record lists a doubt. The search's lowest site opens no bond of the surface's caps. A separate start, with the atom inside one of the surface's bonds to H, ended with one N–H bond open, 1.11 eV higher in rev-vdW-DF2. That is only a local minimum, and other such structures, which can be far lower, weren't sought.", "rev-vdW-DF2": -4.528, "r²SCAN+rVV10": -4.726, "RPBE": -3.936}], "agreement": {"margin": 0.02, "all methods": {"on_each_member's_sign": {"agree": 2, "disagree": 0}, "on_each_pair's_order": {"agree": 1, "disagree": 0}}, "r²SCAN+rVV10 against rev-vdW-DF2": {"on_each_member's_sign": {"agree": 2, "disagree": 0}, "on_each_pair's_order": {"agree": 1, "disagree": 0}, "mean_difference": -0.217, "mean_absolute_difference_as_percent_of_the_mean_size": 4.4, "mean_absolute_difference_in_changes_between_members_as_percent_of_their_mean_size": 4.3}, "RPBE against rev-vdW-DF2": {"on_each_member's_sign": {"agree": 2, "disagree": 0}, "on_each_pair's_order": {"agree": 1, "disagree": 0}, "mean_difference": 0.495, "mean_absolute_difference_as_percent_of_the_mean_size": 10.0, "mean_absolute_difference_in_changes_between_members_as_percent_of_their_mean_size": 21.7}}}]}